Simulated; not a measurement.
{"material": "Pnma YScO₃(001) on Im-3m Nb(110)", "what": "A dielectric film's permittivity, and the inverse capacitance of its ideal interface, calculated in r²SCAN+rVV10", "check_against_measurements": "The interface capacitance from this method failed its check against measurements, so it is only an ideal, abrupt interface's and shouldn't be taken for a real device's. On six measured capacitors it did worse than guessing, being about 60 m²/F too low for two of amorphous Al₂O₃, for which sapphire stood in, and from 7 too low to 9 too high for the others. The permittivities were far better than guessing, but also missed the bars that were set beforehand: the static one through a few crystals with soft modes, and the electronic one narrowly.", "cell": {"method": "Both lattices are from r²SCAN+rVV10 in VASP, and the electrode is strained to fit the film. This is the pair's smallest fit, whose faces needn't be those that would grow. The learned potential PET-MAD, with D3's dispersion, relaxed 32 placings and chose the endings and how the two lie. r²SCAN+rVV10 in our DFT code then relaxed the stack to 0.01 eV/Å, within any symmetry that it nearly had, and with the electrode's last 3 Å held where that potential left it. The DFT runs have no spin. It wasn't searched for unstable modes, and nothing tests whether the two would react.", "film": {"bulk_lattice_lengths_A": [5.715, 7.888, 5.417], "atoms": 90, "thickness_between_outer_atoms_A": 23.5, "plane_at_the_interface_before_relaxing": "3 O"}, "electrode": {"bulk_lattice_lengths_A": [3.294, 3.294, 3.294], "atoms": 30, "thickness_between_outer_atoms_A": 9.4, "plane_at_the_interface_before_relaxing": "6 Nb", "strain_in_the_plane": "+0.2% and −2.2%"}, "shortest_distance_across": "2.25 Å, from the electrode's Nb to the film's O"}, "definitions": "The permittivity is along the film's normal. For a film of thickness t, 1/C per area is t/(ε ε₀) plus this one interface's inverse capacitance, and a capacitor's other interface adds its own. t counts from where the film would begin if all its atoms had the density of its middle, and each Å by which that plane is moved into the film adds 11.29/ε m²/F. A negative value only means that the film acts thinner than t. The added oxide thickness is the same quantity in Å of SiO₂. The electrode's imperfect screening is included. A small part of that, the Fermi level's rise within its bands, was worked out from its levels outside the program. Here t counts from 1.33 Å above the electrode's highest atom. Our DFT code's own output counts t from the input's dielectric_boundary, midway between the two sides, and lacks that small part, so it prints another value.", "with_relaxed_ions": {"method": "r²SCAN+rVV10, on 5×4 k-points with 0.15 eV of Gaussian smearing. A charged sheet over the film draws in 3×10¹² holes per cm², and the values come from a straight line through the potential's change in the film. The ions relax in its field, at 0 K, with the film free along its normal and in shear but clamped in its plane. Constant forces cancel those that the first relaxation left. Electrons were tried first, with frozen ions, and gave no value.", "program": "Our DFT code (PAW, 500 eV)", "known_error": "The permittivity was a median of 4% from measurements at room temperature, on 39 crystals, but four of the five measured above 30 came out 18 to 110% too high. The inverse capacitance failed its check, and in trials on about 40 stacks a thicker film, a tighter relaxation or an electrode's finer k-mesh moved it by up to 0.8 m²/F, but for one that then fell into another structure.", "warnings": ["Some of these results are doubtful; see the notes after them."], "errors_from_the_lines_bend_and_any_leak_alone": {"permittivity": 2.0, "inverse_capacitance_m2_per_F": 0.4}, "static_permittivity": 23.8, "inverse_interface_capacitance_m2_per_F": 0.2, "added_oxide_thickness_A": 0.1, "notes_on_the_results": {"warnings": ["The gate stack's results may be far off because 0.5% of the carriers leaked into the film. Try fewer carriers or a smaller smearing width. If the film atoms closest to the channel are conducting, move dielectric_boundary past them.", "The gate stack's results may be inaccurate because the permittivity varies by 6.4% near the middle of the film. Use a thicker film of one material."]}}, "with_frozen_ions": {"method": "r²SCAN+rVV10, on 5×4 k-points with 0.15 eV of Gaussian smearing. A charged sheet over the film draws in 3×10¹² holes per cm², and the values come from a straight line through the potential's change in the film. The ions are frozen. Electrons were tried first, with frozen ions, and gave no value.", "program": "Our DFT code (PAW, 500 eV)", "known_error": "The permittivity was 5% too high on average, against 36 measured crystals. This inverse capacitance wasn't compared with measurements. A k-mesh twice as fine moved it by up to 0.3 m²/F on ten electrodes. VASP repeated it within 0.5 on five of the six stacks that had a value in both codes.", "warnings": ["Some of these results are doubtful; see the notes after them."], "errors_from_the_lines_bend_and_any_leak_alone": {"permittivity": 0.008, "inverse_capacitance_m2_per_F": 0.05}, "electronic_permittivity": 4.44, "inverse_interface_capacitance_m2_per_F": -2.4, "added_oxide_thickness_A": -0.8, "notes_on_the_results": {"warnings": ["The gate stack's results may be far off because 0.6% of the carriers leaked into the film. Try fewer carriers or a smaller smearing width. If the film atoms closest to the channel are conducting, move dielectric_boundary past them."]}}, "bulk_crystal": {"method": "The dielectric response of the film's bulk crystal in r²SCAN+rVV10, along the film's normal, at 0 K and in a fixed cell", "program": "our DFT code", "known_error": "Against measurements, the electronic value was 5% too high on average (41 crystals). The static one was a median of 5% off (43), but up to 60% too high where a mode is soft, and over three times too high in rutile.", "warnings": ["Some of these results are doubtful; see the notes after them."], "pressure_at_this_lattice_GPa": -0.9, "static_permittivity": 23.9, "electronic_permittivity": 4.44, "notes_on_the_results": {"warnings": ["The static dielectric tensor may be off by 0.1% because a polar mode is soft. Rerun with .accuracy('high') and without any SCF tolerance, then compare the two tensors."]}}, "structure": {"about": "As relaxed above. The first 90 atoms are the film's.", "cell_in_the_plane_A": [[5.715, 0.0], [0.0, 7.888]], "symbols": "O O O Y Sc Sc Y O O O O O O Y Sc Sc Y O O O O O O Y Sc Sc Y O O O O O O Y Sc Sc Y O O O O O O Y Sc Sc Y O O O O O O Y Sc Sc Y O O O O O O Y Sc Sc Y O O O O O O Y Sc Sc Y O O O O O O Y Sc Sc Y O O O Nb Nb Nb Nb Nb Nb Nb Nb Nb Nb Nb Nb Nb Nb Nb Nb Nb Nb Nb Nb Nb Nb Nb Nb Nb Nb Nb Nb Nb Nb", "positions_A": "2.04 3.90 40.46; 2.04 0.33 40.46; 0.29 6.06 40.19; 3.05 2.12 39.74; 0.18 8.00 39.67; 0.18 4.13 39.67; 2.56 6.06 39.72; 5.32 2.12 39.42; 4.03 4.63 38.63; 4.03 7.49 38.63; 1.04 4.52 37.91; 1.04 7.61 37.91; 2.50 2.12 37.67; 5.31 6.06 37.14; 2.87 8.02 36.98; 2.87 4.11 36.98; 0.36 2.12 36.87; 3.16 6.06 36.28; 4.58 3.52 35.95; 4.58 0.71 35.95; 1.72 3.54 35.32; 1.72 0.70 35.32; 0.30 6.06 34.99; 3.20 2.12 34.39; -0.02 0.14 34.29; -0.02 4.10 34.29; 2.46 6.06 34.16; 5.37 2.12 33.58; 3.94 4.62 33.26; 3.94 7.51 33.26; 1.09 4.63 32.62; 1.09 7.50 32.62; 2.51 2.12 32.27; 5.33 6.06 31.69; 2.84 0.15 31.58; 2.84 4.09 31.58; 0.34 2.12 31.48; 3.16 6.06 30.89; 4.59 3.56 30.56; 4.59 0.68 30.56; 1.73 3.56 29.91; 1.73 0.67 29.91; 0.30 6.06 29.58; 3.20 2.12 28.99; -0.02 0.15 28.89; -0.02 4.09 28.89; 2.47 6.06 28.78; 5.37 2.12 28.19; 3.94 4.62 27.86; 3.94 7.50 27.86; 1.08 4.63 27.21; 1.08 7.51 27.21; 2.51 2.12 26.88; 5.33 6.06 26.29; 2.84 0.15 26.18; 2.84 4.09 26.19; 0.35 2.11 26.08; 3.16 6.06 25.48; 4.59 3.56 25.17; 4.59 0.68 25.16; 1.73 3.55 24.52; 1.73 0.67 24.51; 0.30 6.07 24.18; 3.20 2.12 23.59; -0.02 0.16 23.48; -0.02 4.08 23.49; 2.47 6.07 23.37; 5.37 2.12 22.78; 3.94 4.61 22.46; 3.94 7.52 22.45; 1.09 4.63 21.83; 1.08 7.50 21.81; 2.50 2.12 21.48; 5.33 6.04 20.92; 2.82 0.16 20.78; 2.82 4.09 20.79; 0.32 2.13 20.64; 3.17 6.07 20.15; 4.55 3.55 19.71; 4.53 0.72 19.65; 1.63 3.55 19.16; 1.66 0.69 19.12; 0.30 6.07 18.80; 3.14 2.16 18.26; 5.69 7.96 18.05; 5.65 4.16 17.99; 2.53 6.07 18.01; 5.14 2.20 16.99; 3.81 4.53 17.17; 3.91 7.58 16.92; 0.63 3.10 6.00; 5.39 4.41 8.26; 0.63 3.10 10.62; 5.37 4.42 12.96; 0.74 3.06 15.31; 1.58 5.73 6.00; 0.63 7.04 8.26; 1.57 5.73 10.61; 0.60 7.07 12.96; 1.36 5.71 15.14; 2.53 0.47 6.00; 1.58 1.78 8.26; 2.53 0.47 10.64; 1.58 1.81 12.99; 2.46 0.43 15.37; 3.48 3.10 6.00; 2.53 4.41 8.26; 3.50 3.10 10.64; 2.53 4.42 12.97; 3.53 3.16 15.40; 4.44 5.73 6.00; 3.48 7.04 8.26; 4.43 5.73 10.61; 3.47 7.06 12.99; 4.37 5.82 15.40; 5.39 0.47 6.00; 4.44 1.78 8.26; 5.38 0.47 10.63; 4.43 1.79 13.00; 5.32 0.57 15.33"}, "run_times": ["structure search with the learned potential PET-MAD and D3 (120 atoms): 239 s on 16 vCPUs (AMD EPYC).", "r²SCAN+rVV10 relaxation of the stack in our DFT code (120 atoms): 1,519 s on 16 vCPUs (Intel Xeon).", "r²SCAN+rVV10 gating of the stack with frozen ions in our DFT code, 2 runs (120 atoms): 490 to 519 s each on 32 vCPUs (AMD EPYC).", "r²SCAN+rVV10 gating of the stack with relaxed ions in our DFT code (120 atoms): 2,408 s on 60 vCPUs (Intel Xeon).", "r²SCAN+rVV10 dielectric response of the bulk crystal in our DFT code (20 atoms): 73 s on 16 vCPUs (AMD EPYC)."]}